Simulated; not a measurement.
{"material": "amorphous W₄₈Zr₃₈Al₁₄", "family": "amorphous metals", "design": {"base": "W", "second": "Zr", "second_percent": 38, "third": "Al", "third_percent": 14, "fourth": null, "fourth_percent": 0}, "nominal_atomic_percent": {"Al": 14.0, "W": 48.0, "Zr": 38.0}, "method": "One cell of this glass, which learned potentials quenched from the melt and DFT then relaxed. One cell's values scatter about the glass's. So fast a quench leaves more disorder than a real glass has, and the composition may really crystallise or unmix. VASP then calculated the cells in r²SCAN at one k-point, without spin. A cell counts as relaxed if no force is over 0.15 eV/Å. For the moduli, our DFT code relaxed the atoms of this cell further, to a tolerance of 0.01 eV/Å, in r²SCAN at one k-point, at VASP's volume and with spin treated as in VASP. No atom moved by more than 0.03 Å. Our DFT code then relaxed the atoms again under each of six strains, at ±1%. A cell gives no moduli if an atom then moves by over 0.15 Å. One k-point is coarse for a metal, so a finer mesh could move the moduli either way. The moduli are Voigt's averages, an upper bound. Neighbours are counted within the mean of their solid-angle shells, and their means are over the atoms. The mean bond length averages each kind of bond's median. The formation energy is from the elements' crystals and molecules, whose runs had their own cutoff and k-meshes, with no correction.", "check_against_measurements": {"summary": "Against measurements on amorphous metals, this method's mean error, and its root-mean-square error in a change, were: density 3% high and 9% (31 cases); Young's modulus 9% low and 17% (58 cases, and 2 with no value). Over amorphous materials of all sorts, they were 1% high and 2% for 50 bond lengths, and 1% high and 13% for 53 coordination numbers. No formation energy or thermal conductivity was compared. Magnetisations were compared almost only for alloys rich in Fe, Co and Ni. The spins start parallel, so a dilute alloy can keep a moment here and really be no ferromagnet, as Co₄₅Y₅₅ did, with 0.12 T. Moduli for which DFT relaxed the atoms under strain, as here, weren't compared with measurements. In those that were, a learned potential proposed how the atoms shift, which relaxes them less fully, and so gives stiffer values. So this record's method is probably further below measured moduli, on average, than that comparison shows.", "properties": {"density": {"bar": "missed, with an error in a change of 9%, against a bar of 5.5% and 80% for predicting no change", "least_change_taken_as_resolved": "10%"}, "Young's modulus": {"bar": "unchecked", "least_change_taken_as_resolved": "22%"}}}, "known_limit": "The mean bond length averages each kind of bond's median length, by their numbers. So it isn't a true mean, and can't show a tail of long bonds.", "atoms_in_the_cell": {"Al": 14, "W": 48, "Zr": 38}, "density_g_per_cm3": 11.214, "youngs_modulus_gpa": 101.257, "mean_coordination": 12.42, "mean_bond_length_angstrom": 2.99, "formation_energy_ev_per_atom": 0.137, "bulk_modulus_gpa": 148.982, "shear_modulus_gpa": 36.51, "failures": [], "structure_from_the_learned_potential": {"cubic_cell_side_angstrom": 12.343, "positions_angstrom": {"Al": [[0.879, 9.494, 5.595], [5.65, 11.652, 8.679], [4.379, 1.144, 4.395], [0.005, 7.509, 9.8], [10.586, 11.02, 3.087], [10.075, 9.816, 10.286], [1.136, 0.573, 11.788], [10.112, 3.49, 6.58], [0.248, 8.319, 12.278], [0.355, 11.184, 7.496], [1.536, 2.766, 1.003], [11.516, 4.838, 10.366], [4.759, 4.815, 7.648], [6.134, 10.077, 0.764]], "W": [[8.131, 1.992, 11.55], [10.455, 10.058, 0.54], [5.269, 7.404, 0.225], [3.681, 9.343, 1.826], [4.074, 3.414, 9.832], [7.897, 0.861, 9.13], [5.642, 1.394, 10.394], [10.306, 11.887, 8.547], [3.243, 4.661, 0.006], [7.328, 3.896, 1.895], [11.445, 5.806, 3.38], [5.576, 11.691, 5.978], [9.899, 4.992, 1.453], [8.109, 11.017, 4.662], [8.108, 10.739, 7.705], [11.622, 1.259, 6.805], [0.131, 1.068, 9.254], [9.241, 3.882, 3.994], [8.147, 8.568, 9.174], [10.232, 6.008, 5.779], [11.339, 2.786, 12.091], [5.896, 4.093, 12.05], [3.611, 1.929, 11.915], [8.594, 11.924, 1.664], [8.167, 8.821, 12.218], [7.284, 6.457, 10.755], [2.777, 7.165, 0.611], [2.978, 3.344, 4.794], [1.447, 1.71, 3.544], [11.738, 3.291, 2.451], [1.768, 4.77, 2.894], [8.498, 6.354, 3.652], [9.314, 2.138, 1.516], [4.772, 6.07, 10.28], [5.642, 6.74, 5.728], [5.939, 9.356, 6.955], [10.316, 11.049, 5.981], [0.389, 6.875, 5.416], [7.686, 6.456, 1.059], [11.898, 0.723, 1.766], [6.562, 6.761, 8.208], [3.993, 7.49, 7.992], [1.268, 3.097, 10.646], [1.509, 8.01, 7.726], [8.956, 4.418, 11.503], [8.462, 9.307, 2.538], [0.183, 11.91, 4.665], [10.569, 7.729, 1.689]], "Zr": [[1.294, 7.81, 2.956], [8.337, 1.223, 6.585], [10.913, 8.679, 7.657], [7.628, 11.334, 10.947], [2.754, 5.768, 5.879], [0.861, 10.566, 1.385], [10.072, 7.1, 11.388], [7.028, 3.839, 9.259], [4.308, 3.022, 2.181], [12.214, 5.393, 7.73], [10.509, 0.168, 11.484], [2.203, 5.659, 9.615], [2.009, 3.159, 7.769], [7.284, 1.474, 3.699], [10.195, 2.641, 9.267], [3.001, 0.251, 1.728], [2.214, 0.749, 6.326], [0.138, 3.644, 5.198], [5.769, 4.041, 4.618], [7.672, 4.772, 6.325], [10.764, 8.556, 4.364], [0.415, 10.48, 10.235], [6.148, 8.193, 3.181], [10.333, 1.26, 4.211], [2.899, 0.591, 9.37], [0.341, 5.467, 0.521], [5.747, 11.207, 3.226], [2.697, 8.604, 10.495], [3.269, 10.285, 7.731], [6.154, 0.998, 0.878], [8.236, 8.167, 5.98], [3.66, 8.518, 5.126], [9.35, 5.912, 8.599], [2.818, 10.974, 4.139], [4.386, 5.988, 2.638], [5.652, 9.026, 10.09], [3.959, 11.247, 11.634], [5.134, 1.912, 7.291]]}}, "structure_relaxed_by_dft": {"cubic_cell_side_angstrom": 12.333, "positions_angstrom": {"Al": [[0.864, 9.512, 5.564], [5.653, 11.662, 8.626], [4.364, 1.18, 4.287], [0.001, 7.46, 9.791], [10.564, 11.031, 3.1], [10.107, 9.776, 10.36], [1.115, 0.498, 11.847], [10.088, 3.513, 6.633], [0.248, 8.296, 12.265], [0.357, 11.15, 7.489], [1.523, 2.781, 1.009], [11.525, 4.791, 10.369], [4.774, 4.821, 7.641], [6.23, 10.159, 0.892]], "W": [[8.09, 1.976, 11.54], [10.473, 9.964, 0.631], [5.265, 7.666, 0.139], [3.774, 9.308, 1.916], [4.107, 3.38, 9.795], [7.927, 0.777, 9.141], [5.628, 1.356, 10.409], [10.285, 11.794, 8.594], [3.245, 4.634, 12.253], [7.269, 3.963, 1.918], [11.44, 5.798, 3.374], [5.689, 11.956, 5.973], [9.837, 4.944, 1.406], [8.153, 11.055, 4.67], [8.084, 10.696, 7.61], [11.598, 1.248, 6.828], [0.124, 0.909, 9.337], [9.273, 3.904, 3.987], [8.205, 8.587, 9.136], [10.236, 6.022, 5.796], [11.305, 2.752, 12.116], [5.866, 3.978, 12.008], [3.559, 1.904, 11.907], [8.529, 11.956, 1.736], [8.132, 8.791, 12.097], [7.234, 6.424, 10.718], [2.828, 7.173, 0.54], [2.984, 3.313, 4.86], [1.389, 1.791, 3.552], [11.708, 3.285, 2.46], [1.744, 4.779, 2.938], [8.468, 6.392, 3.564], [9.235, 2.152, 1.559], [4.762, 6.098, 10.283], [5.666, 6.827, 5.731], [5.872, 9.499, 6.67], [10.358, 11.057, 5.959], [0.388, 6.909, 5.466], [7.63, 6.477, 1.024], [11.907, 0.712, 1.818], [6.594, 6.775, 8.189], [4.004, 7.486, 7.935], [1.245, 3.015, 10.64], [1.502, 8.007, 7.702], [8.904, 4.373, 11.442], [8.468, 9.29, 2.519], [0.221, 11.913, 4.597], [10.511, 7.613, 1.651]], "Zr": [[1.291, 7.716, 2.877], [8.44, 1.206, 6.605], [10.897, 8.665, 7.634], [7.614, 11.31, 10.952], [2.799, 5.75, 5.855], [0.874, 10.495, 1.507], [10.048, 7.038, 11.351], [7.073, 3.789, 9.193], [4.268, 3.117, 2.154], [12.216, 5.383, 7.748], [10.456, 0.112, 11.53], [2.223, 5.609, 9.522], [1.981, 3.099, 7.787], [7.274, 1.557, 3.745], [10.237, 2.573, 9.299], [2.941, 0.276, 1.772], [2.2, 0.77, 6.331], [0.098, 3.684, 5.215], [5.726, 4.159, 4.62], [7.671, 4.806, 6.276], [10.766, 8.535, 4.322], [0.447, 10.462, 10.248], [6.183, 8.28, 3.285], [10.33, 1.26, 4.222], [2.912, 0.538, 9.432], [0.349, 5.453, 0.511], [5.739, 11.224, 3.348], [2.697, 8.539, 10.43], [3.252, 10.276, 7.684], [6.086, 0.974, 0.92], [8.273, 8.211, 5.96], [3.602, 8.47, 5.049], [9.374, 5.885, 8.57], [2.811, 10.978, 4.186], [4.394, 6.076, 2.547], [5.641, 9.07, 9.884], [3.86, 11.026, 11.767], [5.13, 1.928, 7.322]]}}, "run_times": ["tight r²SCAN relaxation in our DFT code, 6 runs (100 atoms): 34 to 96 s each on 16 vCPUs (AMD EPYC, Intel Xeon).", "r²SCAN relaxations in our DFT code at a strain of each sign, 28 runs (100 atoms): 50 to 177 s each on 16 vCPUs (AMD EPYC, Intel Xeon)."]}